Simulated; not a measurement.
{"formula": "Cs2TeBr6", "space_group": "Fm-3m", "property": "electronic permittivity and Born charges", "method": {"name": "HSE06 perturbation theory, with the ions held, on the structure from r²SCAN+rVV10", "program": "dft", "known_error": "In our tests of HSE06 on 19 crystals without moments, the electronic permittivity was typically 2% from the measured one, and at worst 35% too low."}, "notes": ["The indices and the reflectance, at normal incidence, hold well below the gap and above the vibrations, and the polarisability is by Clausius and Mossotti's relation.", "Tensors have x along a and y in the plane of a and b, and a Born tensor is that of the atom at its site's listed position, with a row for each direction of the field.", "The structure's stability wasn't tested in HSE06.", "The values leave out spin–orbit coupling.", "The remaining notes are on the crystal's structure and ground state.", "The gap of a halide in r²SCAN+rVV10 is typically 25 to 35% too narrow, by our tests."], "structure": {"cell": {"a": 10.866}, "sites": [["Cs", "8c", 0.25, 0.25, 0.25], ["Te", "4a", 0, 0, 0], ["Br", "24e", 0.2499, 0, 0]], "relaxed_in": "r²SCAN+rVV10", "starting_structure": "a measured one from the Crystallography Open Database"}, "values": {"electronic_permittivity": 3.92, "refractive_index": 1.98, "principal_refractive_indices": [1.979, 1.979, 1.979], "birefringence": 0.0, "reflectance_below_the_gap": 0.108, "electronic_polarisability_Å3_per_formula_unit": 37.7, "electronic_permittivity_tensor": [[3.92, 0, 0], [0, 3.92, 0], [0, 0, 3.92]], "born_charges_e": [{"site": "Cs", "mean": 1.34}, {"site": "Te", "mean": 4.51}, {"site": "Br", "mean": -1.2, "tensor": [[-2.54, 0, 0], [0, -0.52, 0], [0, 0, -0.52]]}]}, "ground_state": {"method": "r²SCAN+rVV10", "program": "dft", "energy_above_hull_meV_per_atom": 0, "magnetic_order": "none"}, "run_times": {"this_property": ["HSE06 single point (9 atoms, 16 k-points): 9 s on 16 vCPUs (AMD EPYC).", "HSE06 DFPT permittivity and Born charges with their ground state (9 atoms, 16 k-points, 32-point k-mesh for the field's response in a reduced basis, 600-point k-mesh for the sum of the electric susceptibility, 2×2×2 k-mesh for the exact exchange in that response): 15 min on 16 vCPUs (AMD EPYC).", "Together these used 4.0 vCPU-hours."]}}